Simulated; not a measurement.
{"formula": "Hf3CP", "space_group": "Cmcm", "property": "electric field gradients and quadrupole couplings", "method": {"name": "r²SCAN", "program": "dft", "known_error": "In our tests on 74 crystals, 83 quadrupole couplings of various elements lay typically 10% from the measured ones, and within 25% four times in five, though small ones can be far off."}, "notes": ["The gradients are for atoms at rest. Vzz is the tensor's principal value of largest size. A coupling is the size of eQVzz/h, for the isotope's tabulated quadrupole moment Q (Stone, IAEA, INDC(NDS)-0833, 2021). A site's number counts its element's sites in the structure's order.", "Spin–orbit coupling is left out, which can move the gradients at and beside Hf. In our tests it moved some heavy elements' by next to nothing, and Bi's in Bi₂Se₃ by over half."], "caution": "Some of these results are doubtful; see the notes after them.", "structure": {"cell": {"a": 3.411, "b": 10.898, "c": 8.543}, "sites": [["Hf", "4c", 0, 0.064, 0.25], ["Hf", "8f", 0, 0.367, 0.059], ["C", "4a", 0, 0, 0], ["P", "4c", 0, 0.7456, 0.25]], "relaxed_in": "r²SCAN", "starting_structure": "a calculated one, made by putting other elements into a structure from the Materials Project or the Crystallography Open Database and relaxing it with the learned potential PET-OMat"}, "values": {"sites": {"Hf1": {"Vzz_1e21_V_per_m2": -32.5, "asymmetry": 0.82, "Vzz_axis": "along c", "isotope": "177Hf", "quadrupole_coupling_size_MHz": 2650, "highest_NQR_line_MHz": 527}, "Hf2": {"Vzz_1e21_V_per_m2": 14.8, "asymmetry": 0.09, "Vzz_axis": "at 87° to its shortest bond (to C)", "isotope": "177Hf", "quadrupole_coupling_size_MHz": 1207, "highest_NQR_line_MHz": 258}, "C": {"Vzz_1e21_V_per_m2": -0.57, "asymmetry": 0.37}, "P": {"Vzz_1e21_V_per_m2": -3.18, "asymmetry": 0.42}}}, "ground_state": {"method": "r²SCAN", "program": "dft", "energy_above_hull_meV_per_atom": 0, "magnetic_order": "none"}, "notes_on_the_results": {"notes": ["At C and P, a coarser mesh of k-points may change the gradient by up to a quarter, or by 0.04 × 10²¹ V/m² where it is small.", "Where the asymmetry is near 1, Vzz's sign and axis say little."]}, "run_times": {"this_property": ["r²SCAN single point with electric field gradients, 2 runs (10 atoms): 12 s (1,176 k-points) and 28 s (2,560 k-points) on 16 vCPUs (AMD EPYC)."]}}